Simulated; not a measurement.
{"formula": "Na4BeAlSi4O12Cl", "space_group": "I-4", "property": "lattice thermal conductivity", "of": {"temperature_K": 300}, "method": {"name": "the phonons' Boltzmann equation with three-phonon, four-phonon and isotope scattering, and wave-like tunnelling between branches, on forces from r²SCAN", "program": "The DFT code, phono3py 4.13 and FourPhonon 1.3, with our own scripts for the force constants", "known_error": "In our test of r²SCAN near 300 K on 44 crystals that are bonded in three dimensions, it lay typically 13% above single crystals' measured values and 50% above polycrystals', and one in ten was off by a factor of 2."}, "notes": ["The conductivity is a mean over directions, for the perfect lattice as it is at 0 K, whether or not that survives to this temperature.", "The force constants were fitted to the forces in 70 randomly displaced supercells, with Born charges found by perturbation theory with r²SCAN.", "The strongest bonds set the cubic forces' share, which says little of a loosely held atom.", "The carriers' medians are weighted by the heat that each mode carries, and that of the free path needn't be the product of the other two. These medians follow whichever modes still carry the heat, so more scattering can raise them.", "Branches are counted from the lowest at each wavevector.", "The phonons' mesh has 250 wavevectors, and a listed mode's share of the heat is that of all its equivalent wavevectors together. The modes nearest Γ also stand for the longer waves that the mesh misses, so their shares, and those of the lowest frequencies, depend on the mesh. The four-phonon rates are sampled at random, so the lifetime and share of a mode that is scattered mostly that way can be far off.", "Tunnelling between branches is in the conductivity, and is left out of the shares of the heat and of the medians.", "An element's sites are numbered in the order in which the structure lists them.", "Wavevectors q are in the reciprocal axes of the conventional cell.", "The remaining notes are on the crystal's structure and ground state.", "The gap in r²SCAN is typically 20 to 30% too narrow, by our tests."], "caution": "The crystal's structure or ground state is in some doubt; see the notes after the results.", "values": {"conductivity_W_per_m_K": 3.3, "conductivity_by_axis_W_per_m_K": {"a": 3.4, "b": 3.4, "c": 3.0}, "isotopically_pure_conductivity_W_per_m_K": 3.3, "conductivity_in_100_nm_grains_W_per_m_K": 2.4, "conductivity_by_axis_within_one_100_nm_grain_W_per_m_K": {"a": 2.4, "b": 2.4, "c": 2.2}, "frequency_below_which_heat_is_carried_in_100_nm_grains_cm-1": {"50%": 71, "90%": 401}, "percent_of_heat_by_the_lowest_three_branches_in_100_nm_grains": 62, "lattice_thermal_diffusivity_mm2_per_s": 1.7, "isochoric_heat_capacity_MJ_per_m3_K": 1.95, "heat_carriers": {"median_free_path_nm": 39, "median_speed_km_per_s": 3.4, "median_lifetime_ps": 11, "percent_of_heat_capacity_that_carries_half_the_heat": 0.5}, "frequency_below_which_heat_is_carried_cm-1": {"50%": 50, "90%": 296}, "percent_of_heat_by_frequency_cm-1": {"0 to 50": 50, "50 to 100": 25, "100 to 150": 9, "150 to 200": 3, "200 to 250": 1, "250 to 300": 1, "300 to 350": 2, "350 to 400": 1, "400 to 450": 2, "450 to 500": 1, "over 500": 4}, "percent_of_heat_by_branch": {"1": 32, "2": 24, "3": 18, "4": 2, "5": 1, "6": 1, "7 to 69": 23}, "modes_that_carry_the_most_heat": [{"branch": 1, "at": "q = (1/5, 0, 0)", "equivalent_wavevectors": 4, "frequency_cm-1": 29, "speed_km_per_s": 3.8, "lifetime_ps": 46, "percent_of_heat": 8.8}, {"branch": 1, "at": "q = (1/5, 0, 1/5)", "equivalent_wavevectors": 8, "frequency_cm-1": 38, "speed_km_per_s": 3.4, "lifetime_ps": 30, "percent_of_heat": 7.7}, {"branch": 3, "at": "q = (1/5, 0, 0)", "equivalent_wavevectors": 4, "frequency_cm-1": 49, "speed_km_per_s": 6.2, "lifetime_ps": 14, "percent_of_heat": 7.0}, {"branch": 2, "at": "q = (1/5, 0, 0)", "equivalent_wavevectors": 4, "frequency_cm-1": 33, "speed_km_per_s": 4.2, "lifetime_ps": 20, "percent_of_heat": 4.8}, {"branch": 3, "at": "q = (1/5, 0, 1/5)", "equivalent_wavevectors": 8, "frequency_cm-1": 73, "speed_km_per_s": 6.2, "lifetime_ps": 4.5, "percent_of_heat": 3.9}, {"branch": 2, "at": "q = (1/5, 0, 1/5)", "equivalent_wavevectors": 8, "frequency_cm-1": 42, "speed_km_per_s": 3.4, "lifetime_ps": 15, "percent_of_heat": 3.8}, {"branch": 1, "at": "q = (1/5, 1/5, 1/5)", "equivalent_wavevectors": 8, "frequency_cm-1": 48, "speed_km_per_s": 3.4, "lifetime_ps": 15, "percent_of_heat": 3.5}, {"branch": 3, "at": "q = (0, 0, 1/5)", "equivalent_wavevectors": 2, "frequency_cm-1": 50, "speed_km_per_s": 6.5, "lifetime_ps": 12, "percent_of_heat": 3.2}], "heat_capacity_weighted_anharmonic_linewidth_percent_of_frequency": 2.4, "cubic_forces_at_classical_thermal_displacements_percent_of_harmonic": 15, "four_phonon_percent_of_heat_carrying_phonons_scattering": 15, "tunnelling_percent_of_conductivity": 14}, "structure": {"cell": {"a": 8.623, "c": 8.869}, "sites": [["Na", "8g", 0.1543, 0.3015, 0.0677], ["Be", "2a", 0, 0, 0], ["Al", "2b", 0, 0, 0.5], ["Si", "8g", 0.0141, 0.2464, 0.7541], ["O", "8g", 0.0385, 0.8474, 0.8992], ["O", "8g", 0.0783, 0.1476, 0.6125], ["O", "8g", 0.1329, 0.6508, 0.6909], ["Cl", "2c", 0, 0.5, 0.25]], "relaxed_in": "r²SCAN", "starting_structure": "a measured one from the Crystallography Open Database"}, "ground_state": {"method": "r²SCAN", "program": "dft", "energy_above_hull_meV_per_atom": 0, "magnetic_order": "none"}, "notes_on_the_results": {"notes": ["The conductivity would be 17% higher without four-phonon scattering, and unchanged in the relaxation-time approximation.", "Our own correction for the longest sound waves, which phono3py's mesh samples poorly, gives 18% of the conductivity.", "The grains' walls are taken to scatter every phonon. The conductivity in grains includes 0.46 W/(m K) of tunnelling, which was calculated again with the walls' scattering added to the modes' widths. The values by axis within one grain include tunnelling.", "Tunnelling isn't calculated again for the mean values without four-phonon scattering and with one isotope of each element, but is held at 0.46 W/(m K).", "By the fitted force constants, the lowest optical mode at Γ is 102 cm⁻¹, with 48% of its kinetic energy on Cl, 26% on Na and 20% on O; and the lowest mode of the waves that double the cell, at q = (1/2, 1/2, 0), is 60 cm⁻¹, with 34% of its kinetic energy on Cl, 28% on Na and 25% on O (10% on O1). A mode can be low because its atoms are heavy, so these shares needn't show which atom is held most loosely.", "A separate calculation of its harmonic spectrum, by frozen waves, found no imaginary mode at its own wavevectors.", "The remaining notes are on the crystal's structure and ground state.", "Learned potentials relaxed some other structures of this formula and put them higher, and DFT didn't calculate them, so one may still be lower."]}, "run_times": {"this_property": ["Drawing of randomly displaced supercells: 3 s on 4 vCPUs (AMD EPYC).", "r²SCAN single point, 66 runs: from 6 s (69 atoms, 4 k-points) to 25 s (115 atoms, 4 k-points) on 16 vCPUs, summing to 11 min.", "r²SCAN single point, 8 runs: from 12 s (69 atoms, 2 k-points) to 18 s (115 atoms, 1 k-point) on 4 vCPUs (AMD EPYC), summing to 2.0 min.", "r²SCAN DFPT permittivity and Born charges with their ground state (23 atoms, 3×3×3 k-mesh, further k-points of its own for the field's response): 14 s on 16 vCPUs (AMD EPYC).", "phono3py and FourPhonon, phonon Boltzmann transport with three-phonon scattering and randomly sampled four-phonon processes, after a fit of force constants to given forces (23 atoms, 250 three-phonon q-points): 5.5 min on 16 vCPUs (AMD EPYC).", "Together these used 4.7 vCPU-hours."]}}